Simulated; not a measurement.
{"formula": "Ca8Rh2Zn", "space_group": "Cm", "property": "plasma frequency and Fermi velocity", "method": {"name": "r²SCAN", "program": "The DFT code and BoltzTraP2 26.3.1", "known_error": "In our tests on 28 metals, its plasma frequencies missed the measured ones by 13% in the median and were mostly too high, most of all in the magnets Fe and FeSn, at 1.7 and 2.6 times the measured."}, "notes": ["BoltzTraP2 interpolated the bands from 1412 irreducible k-points. The sums over the Fermi surface are at 300 K, without spin–orbit coupling. The plasma frequency is Drude's, unscreened. All electrons are taken to have one mean free path λ, which isn't calculated. Correlations that make electrons heavier are left out."], "structure": {"cell": {"a": 8.883, "b": 13.118, "c": 5.926, "beta": 104.94}, "sites": [["Ca", "2a", 0, 0, 0], ["Ca", "2a", 0.2463, 0, 0.5894], ["Ca", "4b", 0.1196, 0.2638, 0.7888], ["Ca", "4b", 0.3204, 0.3645, 0.3739], ["Ca", "4b", 0.4206, 0.1362, 0.2009], ["Rh", "4b", 0.1215, 0.1858, 0.2916], ["Zn", "2a", 0.6189, 0, 0.9088]], "relaxed_in": "r²SCAN", "starting_structure": "a calculated one from the Alexandria database"}, "values": {"plasma_frequency_eV": 2.33, "rms_fermi_velocity_1e5_m_per_s": 3.38, "resistivity_times_mean_free_path_1e-16_ohm_m2": 32.6, "lowest_plasma_frequency_eV": 2.29, "highest_plasma_frequency_eV": 2.38, "resistivity_times_mean_free_path_along_best_axis_1e-16_ohm_m2": 30.6, "resistivity_times_mean_free_path_along_worst_axis_1e-16_ohm_m2": 34.8}, "ground_state": {"method": "r²SCAN", "program": "dft", "energy_above_hull_meV_per_atom": 68, "magnetic_order": "none"}, "notes_on_the_results": {"notes": ["The plasma frequency is 2.38 eV at 6° from [10−1], 2.33 at 18° from [101] and 2.29 along b, with a root mean square of 2.33. On their own k-mesh, these sums have 0.55 states per eV and atom at the Fermi level.", "The resistivity times λ is 30.6 × 10⁻¹⁶ Ω m² at 6° from c, 32.7 at 6° from the normal to the bc plane and 34.8 along b, with a harmonic mean of 32.6."]}, "run_times": {"this_property": ["r²SCAN single point with band energies, 7 runs (11 atoms, 150 k-points): from 25 s (bands at 75 k-points) to 2.2 min (bands at 1,412 k-points) on 16 vCPUs (Intel Xeon), summing to 6.4 min.", "BoltzTraP2, band interpolation and Boltzmann transport, 4 runs (11 atoms, 7 bands): from 3 s (75 irreducible k-points) to 8 s (1,412 irreducible k-points) on 4 vCPUs (Intel Xeon), summing to 17 s.", "Together these used 1.7 vCPU-hours."]}}